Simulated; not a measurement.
{"formula": "Tl4Pd3Cl10", "space_group": "I-42d", "property": "Bader charges", "method": {"name": "r²SCAN+rVV10, with Bader's analysis of the density", "program": "our DFT code", "known_error": "In our tests on over 100 crystals, our DFT code's and VASP's mean charges of an element differed by 0.01 e in the median, and by about 0.3 e at most, in perchlorates, where our DFT code's match a calculation with all the electrons."}, "notes": ["Sites are numbered by element in the order of the structure's list, and are given only where an element's atoms differ by 0.05 e or more.", "A Bader charge is not an oxidation state: in a salt it's usually smaller, and in an alloy it also counts how the atoms share the space.", "Our own script averages the atoms' charges, and gives any maximum of the density on a bond between two like atoms of a non-metal or metalloid to those atoms.", "The values leave out spin–orbit coupling.", "The remaining notes are on the crystal's structure and ground state.", "In our tests on compounds of Rh, Ir, Pd, Pt or Au with oxygen or a halogen, the gap in r²SCAN+rVV10 was typically 30 to 50% narrower than HSE06's, which may itself be too wide."], "structure": {"cell": {"a": 15.773, "c": 13.927}, "sites": [["Tl", "8c", 0, 0, 0.1333], ["Tl", "8d", 0.2436, 0.25, 0.125], ["Tl", "16e", 0.0452, 0.2441, 0.3568], ["Pd", "8d", 0.8981, 0.25, 0.125], ["Pd", "16e", 0.0146, 0.109, 0.6143], ["Cl", "8d", 0.0443, 0.25, 0.125], ["Cl", "8d", 0.7516, 0.25, 0.125], ["Cl", "16e", 0.082, 0.6369, 0.5153], ["Cl", "16e", 0.0932, 0.621, 0.7503], ["Cl", "16e", 0.1024, 0.6487, 0.2456], ["Cl", "16e", 0.1113, 0.6199, 0.9781]], "relaxed_in": "r²SCAN+rVV10", "starting_structure": "a measured one from the Crystallography Open Database"}, "values": {"mean_charges_e": {"Tl": 0.77, "Pd": 0.67, "Cl": -0.51}, "charges_of_unlike_sites_e": {"Pd1": 0.74, "Pd2": 0.64, "Cl1": -0.54, "Cl2": -0.52, "Cl3": -0.52, "Cl4": -0.44, "Cl5": -0.55, "Cl6": -0.51}, "mean_basin_volumes_Å3": {"Tl": 29.3, "Pd": 18.8, "Cl": 25.9}}, "ground_state": {"method": "r²SCAN+rVV10", "program": "our DFT code", "energy_above_hull_meV_per_atom": 1, "magnetic_order": "none"}, "run_times": {"this_property": ["Our DFT code, r²SCAN+rVV10 single point with Bader charges (68 atoms, 3×3×3 k-mesh): 50 s on 16 vCPUs (AMD EPYC)."]}}